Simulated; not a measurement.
{"formula": "KAgLa2Br8", "space_group": "P2/m", "property": "refractive index and optical absorption", "method": {"name": "r²SCAN+rVV10 by independent particles, moved to HSE06's gap, without excitons, local fields, phonons or spin–orbit coupling", "program": "dft", "known_error": "In our tests on 54 crystals with direct gaps over 1.2 eV, it missed the refractive index measured below the gap by 3% on average, while Abbe numbers were about a quarter too high, and absorption near the edge was often only half the measured."}, "notes": ["r²SCAN+rVV10 misplaces the f levels of La, so the transitions from or to them are unreliable.", "The onsets share the error of HSE06's gap. In our tests on 80 compounds of Cu or Ag, HSE06 missed the measured gap by 0.35 eV on average, and was usually too narrow.", "The remaining notes are on the crystal's structure and ground state.", "r²SCAN+rVV10 puts Cu's and Ag's filled d levels too high, so such a compound's gap is typically 1 to 2 eV too narrow, and can close."], "values": {"refractive_index_at_long_wavelengths": 1.85, "electronic_permittivity": 3.42, "refractive_index_at_589_nm": 1.9, "refractive_index_at_589_nm_by_polarisation": {"at 39° from a": 1.84, "along b": 1.9, "at 42° from c": 1.95}, "birefringence_at_long_wavelengths": 0.093, "birefringence_at_589_nm": 0.107, "abbe_number": 25, "onset_of_direct_absorption_at_1_per_μm_eV": 4.13, "onset_above_band_gap_eV": 0.33, "onset_of_direct_absorption_at_10_per_μm_eV": 5.11, "direct_absorption_at_589_nm_per_μm": 0, "efficiency_of_an_ideal_solar_cell_0.5_μm_thick_by_direct_absorption_percent": 0.0}, "structure": {"cell": {"a": 6.761, "b": 9.046, "c": 6.958, "beta": 93.05}, "sites": [["K", "1a", 0, 0, 0], ["Ag", "1b", 0, 0.5, 0], ["La", "2l", 0.5, 0.2574, 0.5], ["Br", "2m", 0.2628, 0, 0.6307], ["Br", "2n", 0.2545, 0.5, 0.6504], ["Br", "4o", 0.2517, 0.2767, 0.1506]], "relaxed_in": "r²SCAN+rVV10", "starting_structure": "a calculated one from the Alexandria database"}, "ground_state": {"method": "r²SCAN+rVV10", "program": "dft", "energy_above_hull_meV_per_atom": 109, "magnetic_order": "none"}, "notes_on_the_results": {"notes": ["Every transition is moved up by 0.84 eV, which makes the least direct gap 3.80 eV, as in HSE06. That is also its band gap.", "The transition across r²SCAN+rVV10's least direct gap, at Γ, is forbidden or nearly so: its Kane energy 2|p|²/m is under 0.01 eV. The first transition at that point whose mean Kane energy is 1 eV or more lies 2.05 eV higher.", "Direct absorption that is under 1 per μm, but can still matter in a thick piece, begins at the least direct gap of 3.80 eV.", "Some polarisation reaches 1 per μm at 4.11 eV, and at 4.40 eV all of them do, a spread of 0.29 eV. The first polarisation lies at 36° from c and the last at 39° from a, 83° apart.", "Up to 11 eV, the mean ε₂, smoothed by 0.1 eV, has peaks of 1.8 at 5.2 eV, 4.5 at 6.3 eV and 4.2 at 8.8 eV."]}, "run_times": {"this_property": ["HSE06 single point with band energies (12 atoms, 24 k-points, bands at 5 k-points): 27 s on 16 vCPUs (Intel Xeon).", "r²SCAN+rVV10 single point with independent-particle optics (12 atoms, 36 k-points, 18-point k-mesh for the optics, 150 bands, k·p interpolation between the k-points): 2.1 min on 4 vCPUs (Intel Xeon).", "r²SCAN+rVV10 single point with independent-particle optics (12 atoms, 36 k-points, 1 k-point for the optics, 54 empty bands): 49 s on 4 vCPUs (Intel Xeon).", "Together these used 19 vCPU-minutes."]}}